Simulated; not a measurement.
{"material": "amorphous SiO₂/largely crystalline HfO₂ with an oxide layer of Yb", "family": "dipole layers between amorphous silica and largely crystalline hafnia", "design": {"dopant": "Yb", "codopant": null, "share": 50}, "added_cations_1e14_per_cm2": {"Yb": 7.26}, "method": "Learned potentials made this structure. NEP89 quenched the two films, and PET-MAD relaxed them, and then, with every mass set to 25 u, melted the middle of the stack at 5000 K, held it at 3200 K for 4.5 ps, cooled it to 1400 K in 9 ps and then to 100 K, and relaxed it. r²SCAN in VASP at 420 eV (PAW, Γ point, dipole correction) then relaxed it for up to 12 steps, towards 0.12 eV/Å. Atoms tagged 0 stayed where the potentials put them, and those tagged 2 moved as one body. A threshold shift is the vacuum step of a blank, which is the same stack with a layer of HfO₂, less this stack's. The learned potential is poor for open 4f shells, so it melted Lu in place of Yb, and only the DFT relaxation tells the two apart. There Yb is trivalent, with its 4f electrons held in the core, so their levels are left out of the gap. Our DFT code has no PAW file of Eu, Gd or Yb with 4f in the core, so VASP calculated these cells. The undoped ones are our DFT code's.", "check_against_measurements": "This method missed its check: for six elements, differences between mean shifts were 0.32 V off, where 0.25 was allowed and predicting no change gives 0.44. That supports a large change's direction, and not its size. The other quantities are unchecked. No measured shift was compared for Yb.", "limits": "There is no silicon channel, gate metal or fixed charge, and the layer was put at the interface by hand. The potentials have no explicit long-range electrostatics. PET-MAD's energies favour large dipoles more than r²SCAN's do, so it probably exaggerates differences between layers. The slab's free faces can set its gap. The melt's height is fixed by an assumed volume for each oxide, which the added thickness mostly repeats.", "note": "This is one small glass. Its step scatters from glass to glass by 0.6 to 1.2 V, depending on the layer, so only the mean of many is a prediction. A state's shares are of its weight inside VASP's PAW spheres, and another division would give other shares.", "zero_of_the_shifts": "The blank only adds HfO₂ to HfO₂, which should shift nothing, yet its vacuum step lies 0.26 ± 0.05 V from that of the stack with no layer, for an unknown cause. So the zero of these shifts is unsure by about that much, and those from the blank were mostly more negative than the measured ones.", "threshold_shift_of_all_cells_V": {"mean": -0.272, "standard_error": 0.088, "cells": 127, "mean_from_the_stack_with_no_layer": -0.004}, "r2SCAN": {"vacuum_step_hafnia_less_silica_eV": -0.857, "slab_gap_eV": 3.902, "highest_filled_state_shares": {"O": 0.9, "Si": 0.0, "Hf": 0.1, "Yb": 0.01}, "lowest_empty_state_shares": {"O": 0.21, "Si": 0.0, "Hf": 0.76, "Yb": 0.02}, "threshold_shift_V": -0.112, "largest_force_left_eV_per_angstrom": 0.096, "dopants": {"Yb": {"effective_coordination_number": 5.74, "oxygen_bond_angstrom": 2.252, "share_of_its_oxygens_on_Si": 0.48, "share_of_its_oxygens_on_Hf": 0.61}}, "Si_O_Si_bridges": 41, "oxygens_on_one_Si": 15, "O_O_bonds": 0}, "structure_from_the_learned_potentials": {"cell_angstrom": [10.5, 10.5, 29.0], "elements": "O O O Si O O Si O O Si Si Si O O Si Si O Si O Si O Si Si Si O O Si O Si O O O Si Si O O Si O O Si O O Si O O O O O O O O O O Si O Si Si O O Si O O O O O O O O Si O O O O Hf Hf O O O O O O O O Hf Hf O O Hf O O O Hf O O O O Hf Hf O O O O Hf O Hf O O O Hf O Hf Hf O O O O O Hf Hf Hf O O O Hf Hf O O Hf O Hf O O O Hf O Hf O O O O Hf O Hf O O Yb O O Yb Yb O Yb Yb O O Yb O Yb O O O O Yb O", "tags": "01101111001111000100001000001101110101111011110100001100111001111000101021211221222121121211111111222211122221221211122112212211122222112112221111111111111111111111", "positions_angstrom": [[9.99, 1.163, 5.35], [6.763, 1.136, 10.815], [5.516, 10.153, 13.671], [6.334, 0.602, 7.14], [10.285, 8.256, 9.303], [7.517, 5.751, 12.818], [6.864, 2.656, 11.367], [0.686, 9.505, 11.446], [8.33, 4.993, 7.843], [7.31, 4.896, 9.107], [10.476, 1.763, 9.242], [4.283, 8.5, 9.861], [8.496, 9.63, 10.624], [0.263, 2.935, 10.32], [10.016, 8.405, 7.731], [2.273, 7.023, 6.96], [2.165, 5.665, 6.062], [8.47, 6.129, 11.568], [5.89, 4.426, 8.426], [10.462, 2.546, 6.139], [2.137, 4.033, 8.131], [7.879, 7.685, 5.917], [3.606, 6.658, 12.158], [8.198, 4.75, 6.226], [9.816, 9.944, 7.23], [5.176, 10.099, 6.588], [4.969, 8.501, 6.81], [7.59, 0.715, 6.122], [6.537, 9.397, 14.892], [7.688, 6.147, 10.113], [8.616, 7.689, 7.354], [4.104, 5.262, 12.815], [0.452, 4.292, 11.149], [9.849, 8.752, 10.76], [2.608, 6.528, 8.485], [7.438, 3.678, 10.242], [9.007, 10.452, 5.905], [1.45, 3.983, 12.403], [3.328, 4.421, 10.336], [7.789, 0.368, 9.857], [2.615, 1.368, 11.117], [3.49, 7.952, 6.366], [6.782, 4.572, 16.637], [9.55, 4.857, 11.792], [8.944, 1.398, 9.505], [3.073, 9.763, 12.427], [8.546, 9.016, 5.153], [7.653, 2.565, 12.784], [6.987, 0.029, 8.505], [0.841, 7.789, 7.009], [8.214, 6.169, 5.383], [1.482, 3.083, 5.778], [3.964, 7.084, 10.627], [4.622, 9.332, 12.526], [6.249, 7.796, 6.072], [5.566, 3.624, 7.027], [2.347, 5.137, 9.295], [9.394, 7.482, 11.693], [0.95, 0.507, 9.462], [2.477, 4.132, 6.547], [10.492, 2.224, 7.722], [5.361, 2.903, 11.94], [5.228, 9.27, 10.999], [2.942, 9.425, 9.752], [2.086, 6.949, 12.6], [5.664, 2.043, 7.34], [4.088, 3.887, 6.399], [4.992, 8.235, 8.399], [1.983, 10.441, 10.628], [6.736, 4.058, 5.979], [0.955, 5.423, 10.117], [9.41, 3.754, 5.796], [3.555, 0.531, 21.833], [3.423, 4.756, 16.941], [2.142, 5.787, 22.318], [10.354, 4.908, 14.914], [0.465, 0.126, 14.545], [8.763, 2.289, 23.798], [8.765, 9.285, 23.799], [2.301, 3.623, 15.654], [1.027, 0.538, 22.033], [6.278, 4.039, 22.033], [0.706, 9.288, 23.845], [4.805, 1.98, 17.893], [10.059, 0.537, 23.425], [9.975, 9.555, 19.627], [0.926, 1.322, 16.938], [2.144, 9.287, 22.318], [2.315, 5.81, 20.221], [8.764, 5.789, 23.8], [6.986, 8.014, 14.281], [8.683, 4.337, 19.608], [10.383, 3.427, 18.815], [7.904, 7.785, 18.086], [8.058, 4.327, 17.574], [7.385, 9.288, 20.261], [3.028, 7.531, 19.497], [8.295, 0.453, 19.604], [8.807, 7.532, 21.841], [3.513, 9.285, 23.791], [8.807, 0.533, 21.842], [0.705, 2.288, 23.846], [4.589, 10.32, 20.072], [1.653, 5.089, 17.711], [2.739, 7.893, 16.262], [6.279, 0.54, 22.033], [3.554, 4.035, 21.835], [1.026, 4.037, 22.03], [4.807, 7.537, 23.42], [5.448, 3.898, 17.288], [7.395, 9.288, 22.326], [2.142, 2.288, 22.318], [2.56, 9.385, 20.268], [5.953, 2.288, 23.846], [7.514, 5.895, 20.185], [4.593, 7.742, 13.037], [10.006, 5.946, 19.613], [4.806, 0.536, 23.418], [10.059, 4.037, 23.424], [3.331, 3.062, 11.861], [8.838, 0.623, 17.737], [1.028, 7.537, 22.032], [6.28, 7.539, 22.035], [1.664, 3.985, 19.53], [4.807, 4.037, 23.419], [5.954, 5.787, 23.847], [7.928, 2.396, 20.158], [9.506, 0.694, 15.855], [3.604, 6.13, 15.387], [7.394, 2.289, 22.325], [3.512, 2.286, 23.788], [3.514, 5.789, 23.79], [0.707, 5.786, 23.845], [10.059, 7.537, 23.424], [3.598, 2.176, 13.681], [8.982, 7.64, 19.751], [3.556, 7.533, 21.833], [1.787, 2.097, 20.218], [1.251, 7.407, 15.13], [8.804, 4.036, 21.842], [7.394, 5.788, 22.327], [5.953, 9.29, 23.846], [6.033, 7.71, 17.719], [1.948, 8.397, 18.017], [7.611, 0.082, 15.123], [2.458, 1.201, 15.306], [6.013, 0.893, 19.091], [3.511, 0.584, 18.599], [5.866, 6.246, 14.161], [1.767, 5.414, 14.192], [5.684, 9.006, 16.28], [5.676, 1.976, 14.088], [8.716, 4.044, 13.914], [4.906, 8.496, 19.334], [2.897, 9.541, 15.235], [1.423, 8.955, 13.609], [4.038, 6.681, 17.855], [1.282, 0.265, 18.99], [6.778, 4.066, 15.047], [4.663, 1.506, 16.02], [6.351, 6.138, 16.405], [9.294, 2.532, 15.383], [0.246, 3.646, 16.634], [3.347, 3.311, 18.464]]}, "structure_after_r2SCAN": {"cell_angstrom": [10.5, 10.5, 29.0], "elements": "O O O Si O O Si O O Si Si Si O O Si Si O Si O Si O Si Si Si O O Si O Si O O O Si Si O O Si O O Si O O Si O O O O O O O O O O Si O Si Si O O Si O O O O O O O O Si O O O O Hf Hf O O O O O O O O Hf Hf O O Hf O O O Hf O O O O Hf Hf O O O O Hf O Hf O O O Hf O Hf Hf O O O O O Hf Hf Hf O O O Hf Hf O O Hf O Hf O O O Hf O Hf O O O O Hf O Hf O O Yb O O Yb Yb O Yb Yb O O Yb O Yb O O O O Yb O", "tags": "01101111001111000100001000001101110101111011110100001100111001111000101021211221222121121211111111222211122221221211122112212211122222112112221111111111111111111111", "positions_angstrom": [[9.99, 1.163, 5.35], [6.747, 1.181, 10.803], [5.373, 10.333, 13.573], [6.334, 0.602, 7.14], [10.273, 8.276, 9.301], [7.462, 5.883, 12.769], [6.84, 2.698, 11.353], [0.639, 9.569, 11.428], [8.33, 4.993, 7.843], [7.31, 4.896, 9.107], [10.469, 1.783, 9.253], [4.262, 8.57, 9.818], [8.466, 9.661, 10.624], [0.204, 2.966, 10.336], [10.016, 8.405, 7.731], [2.273, 7.023, 6.96], [2.165, 5.665, 6.062], [8.436, 6.21, 11.525], [5.89, 4.426, 8.426], [10.462, 2.546, 6.139], [2.137, 4.033, 8.131], [7.879, 7.685, 5.917], [3.544, 6.777, 12.108], [8.198, 4.75, 6.226], [9.816, 9.944, 7.23], [5.176, 10.099, 6.588], [4.969, 8.501, 6.81], [7.59, 0.715, 6.122], [6.405, 9.582, 14.772], [7.662, 6.182, 10.074], [8.616, 7.689, 7.354], [4.09, 5.412, 12.782], [0.404, 4.34, 11.126], [9.834, 8.805, 10.743], [2.608, 6.528, 8.485], [7.459, 3.698, 10.236], [9.007, 10.452, 5.905], [1.434, 4.079, 12.365], [3.318, 4.52, 10.329], [7.773, 0.398, 9.856], [2.678, 1.494, 10.997], [3.49, 7.952, 6.366], [6.699, 4.791, 16.513], [9.502, 4.924, 11.764], [8.931, 1.414, 9.484], [2.944, 9.897, 12.234], [8.546, 9.016, 5.153], [7.604, 2.645, 12.782], [6.987, 0.029, 8.505], [0.841, 7.789, 7.009], [8.214, 6.169, 5.383], [1.482, 3.083, 5.778], [3.965, 7.168, 10.598], [4.515, 9.484, 12.436], [6.249, 7.796, 6.072], [5.566, 3.624, 7.027], [2.309, 5.156, 9.28], [9.378, 7.534, 11.672], [0.956, 0.555, 9.504], [2.477, 4.132, 6.547], [10.492, 2.224, 7.722], [5.333, 2.989, 11.883], [5.179, 9.39, 10.944], [2.925, 9.484, 9.667], [2.013, 7.056, 12.506], [5.664, 2.043, 7.34], [4.088, 3.887, 6.399], [4.992, 8.235, 8.399], [2.044, 10.498, 10.648], [6.736, 4.058, 5.979], [0.896, 5.441, 10.058], [9.41, 3.754, 5.796], [3.423, 0.824, 21.622], [3.35, 4.975, 16.829], [2.01, 6.08, 22.107], [10.293, 5.057, 14.805], [0.348, 0.27, 14.461], [8.631, 2.582, 23.586], [8.633, 9.578, 23.588], [2.248, 3.812, 15.552], [0.895, 0.831, 21.822], [6.146, 4.332, 21.822], [0.573, 9.581, 23.634], [4.713, 2.249, 17.796], [9.927, 0.83, 23.214], [9.864, 9.838, 19.438], [0.81, 1.557, 16.803], [2.011, 9.58, 22.107], [2.182, 6.11, 20.04], [8.632, 6.082, 23.589], [6.909, 8.224, 14.143], [8.584, 4.627, 19.435], [10.284, 3.71, 18.702], [7.817, 8.104, 17.879], [7.994, 4.542, 17.417], [7.279, 9.56, 20.068], [2.942, 7.801, 19.323], [8.138, 0.748, 19.43], [8.674, 7.825, 21.629], [3.381, 9.578, 23.58], [8.675, 0.826, 21.631], [0.572, 2.581, 23.635], [4.451, 10.576, 19.899], [1.566, 5.3, 17.556], [2.765, 8.109, 16.102], [6.147, 0.833, 21.821], [3.421, 4.328, 21.624], [0.893, 4.33, 21.819], [4.674, 7.83, 23.208], [5.364, 4.133, 17.177], [7.263, 9.581, 22.114], [2.009, 2.581, 22.106], [2.438, 9.66, 20.069], [5.82, 2.581, 23.635], [7.373, 6.175, 19.964], [4.458, 7.924, 13.003], [9.865, 6.255, 19.421], [4.674, 0.829, 23.207], [9.927, 4.33, 23.213], [3.314, 3.15, 11.81], [8.719, 0.901, 17.587], [0.896, 7.83, 21.821], [6.148, 7.832, 21.823], [1.578, 4.276, 19.38], [4.674, 4.33, 23.208], [5.821, 6.08, 23.636], [7.777, 2.687, 19.969], [9.392, 0.882, 15.727], [3.568, 6.313, 15.276], [7.261, 2.582, 22.113], [3.379, 2.578, 23.577], [3.381, 6.082, 23.578], [0.574, 6.079, 23.633], [9.926, 7.83, 23.213], [3.545, 2.294, 13.619], [8.878, 7.954, 19.551], [3.423, 7.826, 21.622], [1.681, 2.381, 20.042], [1.244, 7.576, 15.046], [8.672, 4.329, 21.631], [7.262, 6.081, 22.115], [5.821, 9.583, 23.635], [5.95, 7.913, 17.611], [1.939, 8.653, 17.808], [7.435, 0.31, 15.032], [2.398, 1.394, 15.224], [5.902, 1.132, 18.949], [3.396, 0.869, 18.442], [5.794, 6.426, 14.073], [1.703, 5.569, 14.117], [5.511, 9.139, 16.126], [5.636, 2.129, 14.05], [8.639, 4.207, 13.838], [4.797, 8.78, 19.149], [2.826, 9.749, 15.035], [1.307, 9.094, 13.546], [3.959, 6.882, 17.744], [1.165, 0.569, 18.845], [6.685, 4.255, 14.942], [4.58, 1.726, 15.946], [6.297, 6.361, 16.293], [9.207, 2.708, 15.277], [0.166, 3.821, 16.528], [3.281, 3.591, 18.376]]}, "run_times": ["melt and quench of 2 cells with the learned potential PET-MAD, 64 runs (164 atoms): 2,050 to 5,884 s each on 4 vCPUs (AMD EPYC, Intel Xeon).", "r²SCAN relaxation in VASP, 128 runs (164 atoms): 921 to 14,231 s each on 16 vCPUs (AMD EPYC, Intel Xeon).", "HSE06 single point in VASP, 4 runs (164 atoms): 1,206 to 1,840 s each on 16 vCPUs (AMD EPYC)."]}